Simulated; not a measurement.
{"formula": "LaAuZn2Ga", "space_group": "Imm2", "property": "relaxed structure and formation energy", "method": {"name": "r²SCAN", "program": "our DFT code", "known_error": "On alloys and other crystals with few anions or none in our tests, it missed measured formation enthalpies by 0.05 eV per atom and volumes by 1.5% on average. Its competing phases and elements may have used any of our builds. Put on one zero, their energies agreed within 0.13 meV per atom in nine of ten, but about one magnetic run in fifty ended in another state."}, "notes": ["A learned potential took the relaxation's first steps, and DFT finished it. No distortion of lower symmetry was looked for, except any that an order of spins or orbitals brings, so the crystal may be unstable against one.", "The values with spin–orbit coupling rest on a further run, with no atom moved. All the others leave it out. In our tests on six compounds, our DFT code and VASP differed by 0.01 eV per atom on average in the coupling's effect on the formation energy.", "The hull is built from a list of measured and predicted phases of these elements, in the same method. Most of those were relaxed by a learned potential and then loosely by DFT, which in a few left the potential's cell as it was.", "In our tests the cohesive energies of 22 transition metals missed by 0.4 eV per atom on average, and a compound carries its elements' errors in proportion.", "The states at the Fermi level are averaged over about 0.1 eV.", "A label such as Zn1 counts that element's sites, in the structure's order.", "The formation energy is relative to double hcp La, fcc Au, hcp Zn and α-Ga.", "Our list of phases has no other structure of this formula, so none was compared."], "structure": {"cell": {"a": 4.424, "b": 4.405, "c": 10.317}, "sites": [["La", "2a", 0, 0, 0], ["Au", "2b", 0, 0.5, 0.2475], ["Zn", "2a", 0, 0, 0.3794], ["Zn", "2b", 0, 0.5, 0.7501], ["Ga", "2a", 0, 0, 0.6173]], "relaxed_in": "r²SCAN", "before_relaxation": {"source": "a calculated one from the Alexandria database", "space_group": "Imm2", "cell": {"a": 4.445, "b": 4.445, "c": 10.416}, "sites": [["La", "2a", 0, 0, 0], ["Au", "2b", 0, 0.5, 0.2472], ["Zn", "2a", 0, 0, 0.3789], ["Zn", "2b", 0, 0.5, 0.7479], ["Ga", "2a", 0, 0, 0.6151]]}}, "values": {"formation_energy_eV_per_atom": -0.57, "energy_above_hull_meV_per_atom": 38, "cohesive_energy_eV_per_atom": 3.2, "band_gap_eV": 0.0, "states_at_fermi_level_per_eV_per_atom": 0.55, "unenhanced_sommerfeld_coefficient_mJ_per_K2_per_mol_of_atoms": 1.3, "density_g_per_cm3": 8.86, "volume_Å3_per_atom": 20.1, "magnetic_order": "none", "formation_energy_with_spin_orbit_eV_per_atom": -0.584, "band_gap_with_spin_orbit_eV": 0.0, "states_at_fermi_level_with_spin_orbit_per_eV_per_atom": 0.54, "dimensions_of_bonding": 3, "is_polar": true, "nearest_neighbours_Å": {"Zn–Ga": 2.45, "Zn–Zn": 2.58, "Au–Ga": 2.59, "La–Ga": 3.35}, "neighbours": {"La": "4 Ga at 3.35 Å, 8 Zn (4 at 3.36, 2 at 3.39 and 2 at 3.40 Å) and 4 Au (2 at 3.37 and 2 at 3.42 Å)", "Au": "2 Ga at 2.59 Å, 6 Zn (2 at 2.59 and 4 at 3.12 Å) and 4 La (2 at 3.37 and 2 at 3.42 Å) [distorted cuboctahedron]", "Zn1": "1 Ga at 2.45 Å, 2 Zn at 2.58 Å, 2 Au at 2.59 Å and 4 La at 3.36 Å", "Zn2": "2 Zn at 2.58 Å, 2 Ga at 2.59 Å, 4 Au at 3.12 Å and 4 La (2 at 3.39 and 2 at 3.40 Å) [distorted cuboctahedron]", "Ga": "3 Zn (1 at 2.45 and 2 at 2.59 Å), 2 Au at 2.59 Å and 4 La at 3.35 Å"}, "lowest_mixture_of_other_formulas": [{"formula": "LaAu2Zn9", "space_group": "I4_1/amd", "share_of_atoms": 0.436, "formation_energy_eV_per_atom": -0.356, "structure_is_from": "Alexandria"}, {"formula": "LaAuGa", "space_group": "Imm2", "share_of_atoms": 0.382, "formation_energy_eV_per_atom": -0.905, "structure_is_from": "Alexandria"}, {"formula": "LaZn2Ga2", "space_group": "I4/mmm", "share_of_atoms": 0.182, "formation_energy_eV_per_atom": -0.59, "structure_is_from": "Alexandria"}], "energy_above_that_mixture_meV_per_atom": 38}, "notes_on_the_results": {"notes": ["No lower state came from starting with parallel or opposed spins."]}, "run_times": {"relaxation_and_ground_state": ["The learned potential PET-MAD, first guess at the structure, which DFT may not use (5 atoms): 8 s on 4 vCPUs (AMD EPYC).", "Our DFT code, r²SCAN single point, 10 runs: from 9 s (5 atoms, 320 k-points, light settings) to 42 s (10 atoms, 160 k-points, spin-polarised, light settings) on 4 vCPUs (AMD EPYC), summing to 2.9 min.", "Our DFT code, r²SCAN single point, 3 runs (10 atoms, spin-polarised, light settings): from 14 s (216 k-points) to 19 s (240 k-points) on 16 vCPUs (AMD EPYC), summing to 49 s.", "Our DFT code, r²SCAN relaxation (5 atoms, 432 k-points, 6 steps): 19 s on 4 vCPUs (AMD EPYC).", "Our DFT code, r²SCAN single point with band energies (5 atoms, 480 k-points, bands at 348 k-points): 26 s on 4 vCPUs (AMD EPYC).", "Our DFT code, r²SCAN single point with density of states (5 atoms, 243 k-points, 1,944-point k-mesh for the density of states): 20 s on 4 vCPUs (AMD EPYC).", "Our DFT code, r²SCAN+SOC single point with density of states (5 atoms, 243 k-points, 1,944-point k-mesh for the density of states): 26 s on 16 vCPUs (AMD EPYC).", "Together these used 36 vCPU-minutes."]}}